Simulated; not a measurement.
{"fragment": "CH3I", "formula": "CH3I", "face": "ZrSi₂(021)", "about": "Part of a network of reactions for the thermal atomic layer deposition of ZrSi2 on itself. The slab was cut from the crystal at rev-vdW-DF2's lattice (a = 3.698, b = 14.789, c = 3.674 Å), and is 8.9 Å thick, with its lowest 56% of atoms held and Si outermost. In rev-vdW-DF2 it had the lowest surface energy, by only 2.8%, of 36 endings of 9 low-index faces that aren't polar, each in its smallest cell, at chemical potentials midway between those of the film's equilibria with its two neighbouring solids. In rev-vdW-DF2's tests of this slab with Cl, CO and an adatom, a finer k-mesh than the energies' moved an energy of adsorption by up to 0.02 eV (1.3%), a wider cell (where the site was the same) by 0.03 eV (2.3%), and more held layers by 0.10 eV (7.1%), where the percentages are of those energies' mean size. By rev-vdW-DF2's static energies this ending would take up more Si even at the film's Si-poor limit, so a lone fragment here binds to a face that would probably be partly covered.", "method": "Plane-wave PAW DFT. rev-vdW-DF2 made the structures and vibrations, from starts that learned potentials proposed, and r²SCAN+rVV10, optB88-vdW and RPBE are single points on those structures. optB88-vdW is close kin to rev-vdW-DF2, so their agreement shows little, and RPBE has no dispersion, so it binds large fragments too weakly. A star marks what is adsorbed. Each fragment is alone in its cell on a clean face, where a film that grows is crowded and rough. Energies are electronic, with no zero-point energy unless they say so. The slab is Zr18Si36, with its lowest 30 atoms held, in a cell of 0.92 nm² by 27.5 Å, with a dipole correction. Its k-mesh is 2×2 shifted for structures and 3×3 for energies, which are extrapolated from a Gaussian smearing of 0.2 eV. Each energy had a search for lower electronic states. rev-vdW-DF2's also tested for a magnet, and the other methods have spin only where it found one. Free molecules and solids were relaxed in rev-vdW-DF2 too, in cells and meshes of their own, and each method has one cutoff for them and the slab. Atoms count as bonded within 1.22 times the sum of their covalent radii plus 0.1 Å, and hollows of different stacking aren't told apart. Wavenumbers are with the slab held still, so by the reduced mass the stretch of a bond to one of its atoms is too low, by up to about half where that atom is much the lighter.", "search": "The learned potential PET-MAD relaxed 40 starts, which were made by docking it at random sites. It then tried 16 changes to the lowest. Another learned potential relaxed 96 more starts. DFT relaxed 5 of the proposed structures.", "known_errors": ["Against 9 binding energies of H, O and small molecules on Ru, Rh and Ir, derived from measurements, the mean absolute error was 0.33 eV (29% of the mean size) in rev-vdW-DF2, 0.49 (43%) in r²SCAN+rVV10, 0.33 (29%) in optB88-vdW and 0.29 (25%) in RPBE. In rev-vdW-DF2, all of them were too strong. RPBE's error is mostly that of NH₃ and two alkanes, which it binds too weakly or not at all. In rev-vdW-DF2, 7 differences between them of over 0.2 eV (0.61 on average) were 25% off, and 100% had the right sign. So rev-vdW-DF2 missed our pass mark (0.2 eV and 25%, with differences under 50% off and 85% right in sign). Trends between faces are barely tested. No measured case had a halogen, a precursor or a large ligand, or was on Mo or a compound.", "A random 75 early fragments were searched again, about three times as hard and from another seed. In rev-vdW-DF2 that found a state over 0.1 eV lower (3% of a mean formation energy) in 6 of them, by at most 0.8 eV. The larger ones among them had had about 50 to 65 starts on PET-MAD, where later ones have 112."], "adsorption_energy_eV": {"reaction": "CH3I(g) → CH3I*", "rev-vdW-DF2": -0.74, "r²SCAN+rVV10": -0.74, "optB88-vdW": -0.75, "RPBE": -0.11, "range": "0.64 eV, 109% of their mean size (0.01 eV without RPBE)", "signs": "agree"}, "formation_energy_eV": {"reaction": "CH4(g) + HI(g) → CH3I* + H2(g)", "rev-vdW-DF2": -0.08, "r²SCAN+rVV10": -0.01, "optB88-vdW": -0.12, "RPBE": 0.62, "range": "0.74 eV, 357% of their mean size (0.11 eV without RPBE)", "signs": "differ, but only by RPBE's"}, "desorption": {"about": "Whole, by detailed balance with an ideal gas, assuming that every collision sticks with no barrier, on 15 sites a nm². It may react sooner. The adsorbate's atoms vibrate harmonically on a rigid slab, with imaginary modes and those under 50 cm⁻¹ raised to that, which understates the entropy of what is loosely bound.", "°C": [200, 300, 400], "rev-vdW-DF2_zero_point_change_on_adsorbing_eV": 0.01, "free_energy_of_adsorption_at_10_Pa_eV": {"rev-vdW-DF2": [0.4, 0.62, 0.84], "r²SCAN+rVV10": [0.39, 0.61, 0.83], "optB88-vdW": [0.38, 0.6, 0.82]}, "log10_rate_constant_per_s": {"rev-vdW-DF2": [8.0, 9.2, 10.0], "r²SCAN+rVV10": [8.0, 9.2, 10.0], "optB88-vdW": [7.8, 9.1, 9.9], "range": [0.2, 0.1, 0.1]}, "unbound_at_this_structure_or_too_weakly_bound_for_a_rate_in": ["RPBE"]}, "in_rev-vdW-DF2": {"bonded": "I to 1 Si and 1 Zr", "bonds_to_the_slab_Å": {"I5–Zr(s)": [3.01], "I5–Si(s)": [3.13]}, "own_bonds_Å": {"C1–H2": 1.09, "C1–H3": 1.09, "C1–H4": 1.09, "C1–I5": 2.22}, "bader_charge_e": -0.07, "bader_charges_e": {"C1": -0.18, "H2": 0.04, "H3": 0.04, "H4": 0.04, "I5": -0.01}, "work_function_eV": {"clean": 4.95, "with_it": 4.31}, "d_band_centre_of_the_bonded_atoms_when_clean_eV": 1.31, "largest_move_of_a_slab_atom_Å": 0.15, "wavenumbers_cm-1": "32 50 79 83 105 127 418 799 799 1163 1394 1399 2974 3088 3100", "poses_and_their_eV_above_it_on_the_structures_mesh": [["I to 1 Si and 1 Zr", 0.0], ["I to 1 Zr", 0.09], ["I to 1 Si and 1 Zr", 0.11]], "structure_Å": "C1 0.00 0.00 3.25; H2 0.30 -0.21 4.28; H3 -0.98 -0.43 3.01; H4 0.05 1.07 3.01; I5 1.48 -1.01 1.95; Zr(s) 0.79 -0.57 -0.95; Si(s) 3.08 -2.10 -0.51"}, "run_times": ["a search for a fragment's poses with the learned potential PET-MAD (59 atoms): 116 s on 16 vCPUs (AMD EPYC).", "relaxations with a learned potential, and not DFT (59 atoms): 18 s on one shared H100.", "rev-vdW-DF2 relaxation of a slab, 6 runs (54 to 59 atoms): 18 to 264 s each on 16 vCPUs (AMD EPYC, Intel Xeon).", "rev-vdW-DF2 single point on a slab, with a search for lower electronic states, 4 runs (54 to 59 atoms): 10 to 330 s each on 16 vCPUs (AMD EPYC, Intel Xeon).", "r²SCAN+rVV10 single point on a slab, with a search for lower electronic states, 2 runs (54 to 59 atoms): 146 to 227 s each on 16 vCPUs (Intel Xeon).", "optB88-vdW single point on a slab, with a search for lower electronic states, 2 runs (54 to 59 atoms): 30 to 75 s each on 16 vCPUs (AMD EPYC, Intel Xeon).", "RPBE single point on a slab, with a search for lower electronic states, 2 runs (54 to 59 atoms): 22 to 42 s each on 16 vCPUs (AMD EPYC, Intel Xeon).", "rev-vdW-DF2 force constants of an adsorbate by finite differences in the DFT code (59 atoms): 302 s on 16 vCPUs (AMD EPYC)."]}